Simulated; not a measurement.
{"formula": "KTcO4", "space_group": "I4_1/a", "property": "point defect", "of": {"defect": "interstitial H"}, "method": {"name": "r²SCAN supercell at one k-point, searched from several starting structures in PBEsol, corrected for its size, and set against HSE06's band edges", "program": "VASP 6.6.1, with our DFT code for the band edges and the permittivity, our DFT code for the search for higher spins, and pydefect 0.10.1 for the correction"}, "notes": ["Charges from +1 to −1 were calculated, in a supercell of 60 atoms whose images lie 10.9 Å apart. There, at one mean-value k-point, away from Γ, VASP relaxed ten defect structures with PBEsol, and then, with r²SCAN, the best at each charge that the defect held. A relaxation stops, often at its first step in the second functional, once it is predicted to gain under 4 meV more in the first or 8 meV in the second, and that gain is counted. One that runs out of steps may have up to 50 meV left. The size correction (after Kumagai and Oba) uses a static permittivity of 4.8 to 5.6 by axis.", "Only its likeliest places were calculated, so a lower one may have been missed. Only the nearest neighbours are listed, so longer bonds may be left out. HSE06 often makes so wide a gap too narrow, by a few tenths of an eV or, in the widest, by over 2 eV, so levels may lie further from one edge or both than is given, and one just inside the true gap may be missed. The edges' error also passes into the formation energies of charged states, and of those with a shallow or localised carrier.", "The remaining notes are on the crystal's structure and ground state.", "The gap in r²SCAN is typically 20 to 30% too narrow, by our tests."], "caution": "The crystal's structure or ground state is in some doubt; see the notes after the results.", "values": {"host_band_gap_eV": 4.77, "stable_charges": null, "transition_levels": [{"charges": "+1/0", "above_valence_band_eV": 3.25, "below_conduction_band_eV": 1.52}], "formation_energy_with_fermi_level_at_valence_band_top_eV": {"+1": -2.09, "0": 1.15}, "formation_energy_with_fermi_level_in_mid_gap_eV": 0.29, "growth_for_these_energies": {"favours_the_defect": "most", "chemical_potentials_from_elements_at_0_K_eV": {"H": -0.71}, "in_equilibrium_with": ["H₂ gas at 1000 K and 1 bar"]}, "unpaired_electrons": {"+1": 0, "0": 1}, "capture_of_a_carrier": {"charge_before": 0, "captures": "hole", "zero_phonon_line_eV": 3.25, "relaxation_energy_eV": null, "mean_phonon_energy_meV": null, "huang_rhys_factor": null, "classical_barrier_to_nonradiative_capture_eV": null, "emission_peak_if_radiative_eV": null, "emission_width_at_300_K_eV": null}}, "structure": {"origin_choice": 2, "cell": {"a": 5.657, "c": 12.62}, "sites": [["K", "4a", 0, 0.25, 0.125], ["Tc", "4b", 0, 0.25, 0.625], ["O", "16f", 0.1198, 0.0314, 0.7024]], "relaxed_in": "r²SCAN", "starting_structure": "a calculated one from the Materials Project"}, "ground_state": {"method": "r²SCAN", "program": "our DFT code", "energy_above_hull_meV_per_atom": 0, "magnetic_order": "none"}, "notes_on_the_results": {"notes": ["Aligned by the mean electrostatic potential, HSE06's valence-band top lies 0.70 eV below r²SCAN's, and its conduction-band bottom 0.35 eV above r²SCAN's, whose gap is 3.72 eV with the supercell's settings. Unless it is said below, a deep level stays put while those edges move, so its depth changes by that edge's shift.", "It isn't known whether the defect can turn negative.", "At a charge of +1, it has 1 O at 1.08 Å. At a charge of 0, with one unpaired electron and 68% of the atoms' spin on one Tc, it has 1 O at 1.00 Å.", "Where a closed shell's last filled and first empty orbitals lay close in energy and were at least partly localised, our DFT code relaxed it in r²SCAN both without spin and as a triplet. For the charge of −1, where they lay 0.12 eV apart, the triplet puts an electron into the conduction band, and so isn't counted as a state of the defect; its total energy is 0.22 eV lower than the closed shell's. With the true, wider gap the defect might hold such a triplet, so the spin at −1 is unsure in r²SCAN. No state with opposed spins and no net moment was sought.", "For the charge of −1 the higher spin is passed over only for how its spread carriers are counted. With the true, wider gap the defect might hold them otherwise than in r²SCAN, and that spin might then be the lower. So the energy at a charge of −1 turns on that, and isn't settled. That leaves the list of stable charges unsettled.", "At a charge of 0 the defect can capture a hole from the valence-band top, which frees 3.25 eV. The energy that the atoms then give to phonons is too sensitive to the small forces that were left on the initial structure, so it isn't given, and nor is what follows from it. Any error in HSE06's gap passes into these energies. The hole is taken from its band's edge, though by this method it first traps itself in this crystal, by 0.72 eV, which would lower the zero-phonon line by as much.", "In r²SCAN the lowest state at a charge of −1 came from the proton's own structure, and lies 0.09 eV below the best from the other starting structures. From +1 to that state the H stays bonded to O, and the highest filled orbital then has its largest share, 35%, on one Tc.", "These numbers aren't settled, and are only for information. The charges that came out stable are +1 and 0. With the Fermi level at the valence-band top, the formation energy came out at 6.09 eV at a charge of −1.", "H₂ is taken as no richer than at 1000 K and 1 bar, and all else is at 0 K. Steam and hydrogen's other gaseous compounds are counted only as solids at 0 K, so in a crystal that hydrogen reduces easily the true formation energy is higher. With the Fermi level less than 2.09 eV above the valence-band top its energy is below zero, so it would form until it had pushed the Fermi level back.", "The remaining notes are on the crystal's structure and ground state.", "Learned potentials relaxed some other structures of this formula and put them higher, and DFT didn't calculate them, so one may still be lower."], "on_the_method": {"known_error": "This sort of defect wasn't checked systematically, but donors' levels deeper than 0.1 eV were 0.4 eV from measured ones on average, and anion vacancies' 0.6 eV; formation energies were 0.5 eV off for Schottky and Frenkel pairs, nearly all in halides, and a like calculation of neutral oxygen vacancies was 0.8 eV off."}}, "run_times": {"this_property": ["Our DFT code, r²SCAN single point (12 atoms, 4×4×4 k-mesh): 7 s on 4 vCPUs (AMD EPYC).", "Our DFT code, HSE06 single point (12 atoms, 32 k-points): 39 s on 16 vCPUs (AMD EPYC).", "Our DFT code, r²SCAN single point with band energies (12 atoms, 5×5×5 k-mesh, bands at 4 k-points): 7 s on 4 vCPUs (AMD EPYC).", "Our DFT code, r²SCAN DFPT Γ-point phonons, permittivity and Born charges with their ground state (12 atoms, 4×4×4 k-mesh, further k-points of its own for the field's response): 20 s on 16 vCPUs (AMD EPYC).", "pydefect, finite-size charge corrections, 14 runs: 2 to 5 s each on 4 vCPUs, summing to 35 s.", "Our DFT code, r²SCAN relaxation of a supercell's atoms, to compare its spins, 2 runs (61 atoms, 1 k-point): 3.1 min (4 steps) and 4.6 min (spin-polarised, 3 steps) on 4 vCPUs (Intel Xeon).", "Its runs, timed or not, include those on the perfect crystal, and any on an element, but not those behind its hull of competing phases."]}}